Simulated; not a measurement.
{"formula": "LiBaB3S6", "space_group": "Cc", "property": "infrared spectrum", "method": {"name": "r²SCAN, from the harmonic vibrations at Γ and the Born charges", "program": "dft", "known_error": "In our tests of r²SCAN on 200 measured infrared and Raman lines of 41 crystals, half of the frequencies were within 1.6% and nine in ten within 7%, soft ones worst, but no intensity was compared with a measurement."}, "notes": ["By symmetry, the optical modes are 31A′ + 32A″, seen in both Raman and infrared spectra.", "Only a few kinds of bond are examined in naming a mode's motion, so it may also stretch others.", "The lines are at their harmonic, transverse frequencies. Stability away from Γ wasn't calculated. Intensities are areas, averaged over directions and for a mole of the formula as it's written. A relative one has the largest as 100. Brackets give the direction of the field that is absorbed. Only the main shares of the kinetic energy are given.", "The remaining notes are on the crystal's structure and ground state.", "The gap in r²SCAN is typically 20 to 30% too narrow, by our tests."], "caution": "Some of these results are doubtful; see the notes after them.", "structure": {"cell": {"a": 15.182, "b": 8.879, "c": 8.284, "beta": 117.45}, "sites": [["Li", "4a", 0, 0.1007, 0], ["Ba", "4a", 0.1577, 0.379, 0.4544], ["B", "4a", 0.1973, 0.042, 0.8814], ["B", "4a", 0.3281, 0.315, 0.9048], ["B", "4a", 0.417, 0.0003, 0.98], ["S", "4a", 0.0209, 0.3819, 0.0247], ["S", "4a", 0.0822, 0.0375, 0.3443], ["S", "4a", 0.2061, 0.2466, 0.8654], ["S", "4a", 0.2982, 0.0888, 0.4245], ["S", "4a", 0.3279, 0.4921, 0.3475], ["S", "4a", 0.4404, 0.202, 0.9879]], "relaxed_in": "r²SCAN", "starting_structure": "a measured one from the Crystallography Open Database"}, "values": {"infrared_active_lines": 63, "strongest_line_cm-1": 886, "its_intensity_km_per_mol": 902, "total_intensity_km_per_mol": 4732, "highest_polar_longitudinal_frequency_cm-1": 957, "lines": [{"frequency_cm-1": 35, "symmetry": "A″ (∥ b)", "relative_intensity": 0, "raman_active": true, "kinetic_energy": "Ba 49%, S 44%"}, {"frequency_cm-1": 47, "symmetry": "A′ (⊥ b)", "relative_intensity": 0, "raman_active": true, "kinetic_energy": "S 78%, Ba 18%"}, {"frequency_cm-1": 49, "symmetry": "A′ (⊥ b)", "relative_intensity": 0, "raman_active": true, "kinetic_energy": "S 55%, Ba 36%"}, {"frequency_cm-1": 50, "symmetry": "A″ (∥ b)", "relative_intensity": 0, "raman_active": true, "kinetic_energy": "S 91%", "motion": "bends B₃S₆ groups"}, {"frequency_cm-1": 68, "symmetry": "A″ (∥ b)", "relative_intensity": 0, "raman_active": true, "kinetic_energy": "Ba 51%, S 43%"}, {"frequency_cm-1": 73, "symmetry": "A′ (⊥ b)", "relative_intensity": 0, "raman_active": true, "kinetic_energy": "S 84%"}, {"frequency_cm-1": 74, "symmetry": "A″ (∥ b)", "relative_intensity": 0, "raman_active": true, "kinetic_energy": "S 77%, Ba 17%"}, {"frequency_cm-1": 81, "symmetry": "A′ (⊥ b)", "relative_intensity": 0, "raman_active": true, "kinetic_energy": "S 66%, Ba 21%"}, {"frequency_cm-1": 83, "symmetry": "A″ (∥ b)", "relative_intensity": 3, "raman_active": true, "kinetic_energy": "S 61%, Ba 32%"}, {"frequency_cm-1": 87, "symmetry": "A′ (⊥ b)", "relative_intensity": 0, "raman_active": true, "kinetic_energy": "S 47%, Ba 44%"}, {"frequency_cm-1": 93, "symmetry": "A′ (⊥ b)", "relative_intensity": 6, "raman_active": true, "kinetic_energy": "Ba 48%, S 44%"}, {"frequency_cm-1": 94, "symmetry": "A″ (∥ b)", "relative_intensity": 1, "raman_active": true, "kinetic_energy": "Ba 52%, S 41%"}, {"frequency_cm-1": 110, "symmetry": "A′ (⊥ b)", "relative_intensity": 3, "raman_active": true, "kinetic_energy": "S 77%, Ba 17%", "motion": "turns B₃S₆ groups"}, {"frequency_cm-1": 110, "symmetry": "A″ (∥ b)", "relative_intensity": 2, "raman_active": true, "kinetic_energy": "S 74%, Ba 17%"}, {"frequency_cm-1": 114, "symmetry": "A′ (⊥ b)", "relative_intensity": 0, "raman_active": true, "kinetic_energy": "S 91%", "motion": "bends B₃S₆ groups"}, {"frequency_cm-1": 120, "symmetry": "A″ (∥ b)", "relative_intensity": 0, "raman_active": true, "kinetic_energy": "S 77%", "motion": "turns B₃S₆ groups"}, {"frequency_cm-1": 130, "symmetry": "A′ (⊥ b)", "relative_intensity": 0, "raman_active": true, "kinetic_energy": "S 88%", "motion": "turns B₃S₆ groups"}, {"frequency_cm-1": 135, "symmetry": "A″ (∥ b)", "relative_intensity": 0, "raman_active": true, "kinetic_energy": "S 82%"}, {"frequency_cm-1": 141, "symmetry": "A″ (∥ b)", "relative_intensity": 0, "raman_active": true, "kinetic_energy": "S 89%", "motion": "turns B₃S₆ groups"}, {"frequency_cm-1": 145, "symmetry": "A′ (⊥ b)", "relative_intensity": 8, "raman_active": true, "kinetic_energy": "S 80%, Ba 17%"}, {"frequency_cm-1": 153, "symmetry": "A″ (∥ b)", "relative_intensity": 0, "raman_active": true, "kinetic_energy": "S 90%"}, {"frequency_cm-1": 200, "symmetry": "A″ (∥ b)", "relative_intensity": 0, "raman_active": true, "kinetic_energy": "S 81%, Li 15%", "motion": "bends B₃S₆ groups"}, {"frequency_cm-1": 201, "symmetry": "A′ (⊥ b)", "relative_intensity": 0, "raman_active": true, "kinetic_energy": "S 84%", "motion": "bends B₃S₆ groups"}, {"frequency_cm-1": 206, "symmetry": "A′ (⊥ b)", "relative_intensity": 2, "raman_active": true, "kinetic_energy": "S 83%", "motion": "bends B₃S₆ groups"}, {"frequency_cm-1": 207, "symmetry": "A″ (∥ b)", "relative_intensity": 0, "raman_active": true, "kinetic_energy": "S 84%", "motion": "bends B₃S₆ groups"}, {"frequency_cm-1": 224, "symmetry": "A′ (⊥ b)", "relative_intensity": 12, "raman_active": true, "kinetic_energy": "Li 66%, S 29%"}, {"frequency_cm-1": 236, "symmetry": "A″ (∥ b)", "relative_intensity": 7, "raman_active": true, "kinetic_energy": "Li 75%, S 21%"}, {"frequency_cm-1": 244, "symmetry": "A′ (⊥ b)", "relative_intensity": 1, "raman_active": true, "kinetic_energy": "S 82%", "motion": "bends B₃S₆ groups"}, {"frequency_cm-1": 245, "symmetry": "A″ (∥ b)", "relative_intensity": 3, "raman_active": true, "kinetic_energy": "S 83%", "motion": "bends B₃S₆ groups"}, {"frequency_cm-1": 247, "symmetry": "A″ (∥ b)", "relative_intensity": 0, "raman_active": true, "kinetic_energy": "S 77%", "motion": "bends B₃S₆ groups"}, {"frequency_cm-1": 248, "symmetry": "A′ (⊥ b)", "relative_intensity": 6, "raman_active": true, "kinetic_energy": "S 77%", "motion": "bends B₃S₆ groups"}, {"frequency_cm-1": 292, "symmetry": "A″ (∥ b)", "relative_intensity": 0, "raman_active": true, "kinetic_energy": "S 85%", "motion": "bends B₃S₆ groups"}, {"frequency_cm-1": 295, "symmetry": "A′ (⊥ b)", "relative_intensity": 0, "raman_active": true, "kinetic_energy": "S 83%", "motion": "bends B₃S₆ groups"}, {"frequency_cm-1": 315, "symmetry": "A″ (∥ b)", "relative_intensity": 5, "raman_active": true, "kinetic_energy": "Li 80%, S 19%"}, {"frequency_cm-1": 317, "symmetry": "A′ (⊥ b)", "relative_intensity": 17, "raman_active": true, "kinetic_energy": "Li 75%, S 21%"}, {"frequency_cm-1": 322, "symmetry": "A′ (⊥ b)", "relative_intensity": 0, "raman_active": true, "kinetic_energy": "S 84%", "motion": "bends B₃S₆ groups"}, {"frequency_cm-1": 322, "symmetry": "A″ (∥ b)", "relative_intensity": 5, "raman_active": true, "kinetic_energy": "S 78%", "motion": "bends B₃S₆ groups"}, {"frequency_cm-1": 347, "symmetry": "A″ (∥ b)", "relative_intensity": 15, "raman_active": true, "kinetic_energy": "Li 76%, S 23%"}, {"frequency_cm-1": 349, "symmetry": "A′ (⊥ b)", "relative_intensity": 18, "raman_active": true, "kinetic_energy": "Li 81%, S 18%"}, {"frequency_cm-1": 399, "symmetry": "A′ (⊥ b)", "relative_intensity": 2, "raman_active": true, "kinetic_energy": "B 84%, S 16%", "motion": "bends B₃S₆ groups"}, {"frequency_cm-1": 405, "symmetry": "A″ (∥ b)", "relative_intensity": 0, "raman_active": true, "kinetic_energy": "B 83%, S 17%", "motion": "bends B₃S₆ groups"}, {"frequency_cm-1": 422, "symmetry": "A″ (∥ b)", "relative_intensity": 0, "raman_active": true, "kinetic_energy": "S 70%, B 30%", "motion": "bends B₃S₆ groups"}, {"frequency_cm-1": 423, "symmetry": "A′ (⊥ b)", "relative_intensity": 0, "raman_active": true, "kinetic_energy": "S 61%, B 38%", "motion": "bends B₃S₆ groups"}, {"frequency_cm-1": 429, "symmetry": "A′ (⊥ b)", "relative_intensity": 0, "raman_active": true, "kinetic_energy": "B 80%, S 19%", "motion": "bends B₃S₆ groups"}, {"frequency_cm-1": 433, "symmetry": "A″ (∥ b)", "relative_intensity": 0, "raman_active": true, "kinetic_energy": "B 91%", "motion": "bends B₃S₆ groups"}, {"frequency_cm-1": 447, "symmetry": "A″ (∥ b)", "relative_intensity": 0, "raman_active": true, "kinetic_energy": "B 65%, S 35%", "motion": "bends B₃S₆ groups"}, {"frequency_cm-1": 448, "symmetry": "A′ (⊥ b)", "relative_intensity": 0, "raman_active": true, "kinetic_energy": "B 65%, S 34%", "motion": "bends B₃S₆ groups"}, {"frequency_cm-1": 480, "symmetry": "A″ (∥ b)", "relative_intensity": 0, "raman_active": true, "kinetic_energy": "S 98%", "motion": "stretches B–S"}, {"frequency_cm-1": 481, "symmetry": "A′ (⊥ b)", "relative_intensity": 0, "raman_active": true, "kinetic_energy": "S 98%", "motion": "stretches B–S"}, {"frequency_cm-1": 482, "symmetry": "A″ (∥ b)", "relative_intensity": 0, "raman_active": true, "kinetic_energy": "S 98%", "motion": "stretches B–S"}, {"frequency_cm-1": 483, "symmetry": "A′ (⊥ b)", "relative_intensity": 0, "raman_active": true, "kinetic_energy": "S 98%", "motion": "stretches B–S"}, {"frequency_cm-1": 806, "symmetry": "A″ (∥ b)", "relative_intensity": 1, "raman_active": true, "kinetic_energy": "B 77%, S 23%", "motion": "stretches B–S antisymmetrically"}, {"frequency_cm-1": 806, "symmetry": "A′ (⊥ b)", "relative_intensity": 0, "raman_active": true, "kinetic_energy": "B 77%, S 23%", "motion": "stretches B–S antisymmetrically"}, {"frequency_cm-1": 872, "symmetry": "A′ (⊥ b)", "relative_intensity": 70, "raman_active": true, "kinetic_energy": "B 83%, S 17%", "motion": "stretches B–S"}, {"frequency_cm-1": 873, "symmetry": "A″ (∥ b)", "relative_intensity": 94, "raman_active": true, "kinetic_energy": "B 82%, S 18%", "motion": "stretches B–S"}, {"frequency_cm-1": 883, "symmetry": "A″ (∥ b)", "relative_intensity": 37, "raman_active": true, "kinetic_energy": "B 82%, S 18%", "motion": "stretches B–S"}, {"frequency_cm-1": 886, "symmetry": "A′ (⊥ b)", "relative_intensity": 100, "raman_active": true, "kinetic_energy": "B 82%, S 18%", "motion": "stretches B–S"}, {"frequency_cm-1": 911, "symmetry": "A′ (⊥ b)", "relative_intensity": 3, "raman_active": true, "kinetic_energy": "B 86%", "motion": "stretches B–S"}, {"frequency_cm-1": 914, "symmetry": "A″ (∥ b)", "relative_intensity": 52, "raman_active": true, "kinetic_energy": "B 86%", "motion": "stretches B–S"}, {"frequency_cm-1": 924, "symmetry": "A″ (∥ b)", "relative_intensity": 6, "raman_active": true, "kinetic_energy": "B 86%", "motion": "stretches B–S"}, {"frequency_cm-1": 929, "symmetry": "A′ (⊥ b)", "relative_intensity": 13, "raman_active": true, "kinetic_energy": "B 86%", "motion": "stretches B–S"}, {"frequency_cm-1": 938, "symmetry": "A″ (∥ b)", "relative_intensity": 0, "raman_active": true, "kinetic_energy": "B 87%", "motion": "stretches B–S"}, {"frequency_cm-1": 945, "symmetry": "A′ (⊥ b)", "relative_intensity": 21, "raman_active": true, "kinetic_energy": "B 87%", "motion": "stretches B–S"}]}, "ground_state": {"method": "r²SCAN", "program": "dft", "energy_above_hull_meV_per_atom": 0, "magnetic_order": "none"}, "notes_on_the_results": {"notes": ["The second strongest line, at 873 cm⁻¹, is 94% as strong as the strongest, so a small error could make them change places.", "The Born charges, as means over directions and each element's atoms, are 1.17 for Li, 2.63 for Ba, 1.47 for B and −1.37 for S. A line's dipole needn't follow from the mean Born charges, since their principal values run from 0.00 to 2.64 for B and from −2.73 to −0.18 for S."]}, "run_times": {"this_property": ["r²SCAN DFPT Γ-point phonons, permittivity and Born charges with their ground state (22 atoms, 24 k-points, further k-points of its own for the field's response): 62 s on 16 vCPUs (AMD EPYC)."]}}